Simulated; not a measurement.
{"formula": "HgZn3Se4", "space_group": "Pmn2_1", "property": "point defect", "of": {"defect": "Li on Hg's site"}, "method": {"name": "DD-RSH-CAM supercell at one k-point, with the atoms held where r²SCAN+rVV10 left them after a search in PBEsol, and corrected for its size", "program": "VASP 6.6.1, with our DFT code for the band gap and the permittivities, and pydefect 0.10.1 for the correction", "known_error": "Four deep acceptors' levels were 0.4 to 1.2 eV deeper than measured."}, "notes": ["Charges from +1 to −1 were calculated, in a supercell of 48 atoms whose images lie 9.7 Å apart. There, at one mean-value k-point, away from Γ, VASP relaxed eight defect structures with PBEsol, and then, with r²SCAN+rVV10, the best at each charge that the defect held. A relaxation stops, often at its first step in the second functional, once it is predicted to gain under 4 meV more in the first or 8 meV in the second, and that gain is counted. One that runs out of steps may have up to 50 meV left. The size correction (after Kumagai and Oba) uses a static permittivity of 10.9 to 11.7 by axis.", "Only the nearest neighbours are listed, so longer bonds may be left out.", "A shallow level's depth isn't the hybrid's own, since the model takes its mass and permittivity from the study in r²SCAN.", "The remaining notes are on the crystal's structure and ground state.", "Without spin–orbit coupling, a narrow gap in r²SCAN+rVV10 of a compound of Sb, Te, Hg or Tl can be too wide as well as too narrow."], "caution": "Some of these results are doubtful; see the notes after them.", "values": {"host_band_gap_eV": 2.2, "stable_charges": [0, -1], "transition_levels": [{"charges": "0/-1", "above_valence_band_eV": 0.06, "below_conduction_band_eV": 2.14, "kind": "shallow acceptor"}]}, "structure": {"cell": {"a": 8.127, "b": 7.031, "c": 6.69}, "sites": [["Hg", "2a", 0, 0.1651, 0], ["Zn", "2a", 0, 0.8261, 0.4948], ["Zn", "4b", 0.2495, 0.3357, 0.4927], ["Se", "2a", 0, 0.161, 0.3953], ["Se", "2a", 0, 0.8109, 0.86], ["Se", "4b", 0.2364, 0.6579, 0.3583]], "relaxed_in": "r²SCAN+rVV10", "starting_structure": "a calculated one from the Alexandria database"}, "ground_state": {"method": "r²SCAN+rVV10", "program": "our DFT code", "energy_above_hull_meV_per_atom": 15, "magnetic_order": "none"}, "notes_on_the_results": {"notes": ["VASP then ran DD-RSH-CAM on two of the defect's structures and on the perfect cell, with the atoms held. Those are the states that were stable in r²SCAN or might become so, and the hybrid hasn't tested any other charge. The valence-band top is the perfect cell's highest level, moved by r²SCAN's step from its k-point to the true top, and the gap of 2.2 eV is DD-RSH-CAM's by our DFT code. These values leave out spin–orbit coupling, which narrows the ground state's gap by 0.10 eV. DD-RSH-CAM's share of exact exchange falls from 100% at short range to 14% at long range, which is the inverse of the crystal's electronic permittivity, and is half way between at 0.4 Å.", "As the Fermi level rises through the gap, the defect's charge goes from 0 to −1. (0/−1) is shallow: no deeper state of its hole was found, and a hydrogen-like model with a calculated band mass of 0.57 free-electron masses binds it by roughly 0.062 eV. No positive state was found to be stable in the gap.", "Counting from the valence-band top, the study from r²SCAN+rVV10's energies, in HSE06's gap of 1.7 eV, has (0/−1) shallow, about 0.062 eV from the valence-band top by a hydrogen-like model.", "At a charge of −1, it has 4 Se at 2.54 Å, where Hg had 4 Se at 2.65 Å.", "In DD-RSH-CAM some of the charge is in a band at a charge of 0, so that state is left out.", "These further numbers aren't settled. A state at a charge of 0 isn't counted, since some of the charge is in a band. If it is counted, then by DD-RSH-CAM's own states, at 0 and −1, (0/−1) lies 0.24 eV above the valence-band top. The energy of so spread a hole depends on the cell. At its one k-point, the perfect crystal's highest filled level lies 0.19 eV below the valence-band top, and the hole gains up to 0.24 eV by exchange with itself."]}, "run_times": {"this_property": ["Our DFT code, r²SCAN DFPT permittivity and Born charges with their ground state (16 atoms, 72 k-points, 294-point k-mesh for the density and further k-points of its own for the field's response): 3.8 min on 16 vCPUs (AMD EPYC).", "Our DFT code, RPA@r²SCAN dielectric matrix at one q-point with its ground state (16 atoms, 2 k-points, 1,595 empty bands, 150 eV screening cutoff): 49 s on 16 vCPUs (AMD EPYC).", "Our DFT code, DD-RSH-CAM single point (16 atoms, 54 k-points): 3.8 min on 16 vCPUs (AMD EPYC).", "Our DFT code, r²SCAN single point, 2 runs (16 atoms): 26 s (36 k-points) and 62 s (96 k-points) on 4 vCPUs (Intel Xeon).", "Our DFT code, r²SCAN single point with band energies (16 atoms, 36 k-points, bands at 72 k-points): 19 s on 16 vCPUs (AMD EPYC).", "Our DFT code, r²SCAN single point with band energies, 2 runs (16 atoms): 12 s (36 k-points, bands at 5 k-points) and 51 s (54 k-points, bands at 4 k-points) on 4 vCPUs.", "Our DFT code, HSE06 single point (16 atoms, 54 k-points): 4.9 min on 16 vCPUs (AMD EPYC).", "Our DFT code, r²SCAN DFPT Γ-point phonons, permittivity and Born charges with their ground state (16 atoms, 72 k-points, 150-point k-mesh for the density and further k-points of its own for the field's response): 16 min on 4 vCPUs (Intel Xeon 6975P-C).", "pydefect, finite-size charge corrections, 8 runs: 2 to 3 s each on 4 vCPUs (AMD EPYC), summing to 21 s.", "Its runs, timed or not, include those on the perfect crystal, and the semilocal search for the defect's structures."]}}